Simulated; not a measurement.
{"material": "LaSi on Ga₂AsP(001)", "family": "semiconductors under one contact", "design": {"semiconductor": "Ga2AsP", "face": "(001)", "contact": "LaSi"}, "name": "LaSi on Ga₂AsP(001)", "semiconductor": "Ga2AsP", "semiconductor_face": "(001)", "contact": "LaSi", "contact_structure": "FeB type", "contact_space_group": "Pnma", "spin": "none, so any magnetic order is left out", "terminating_element": null, "segregated_element": null, "method": "Periodic cells of alternating semiconductor and contact, each with two interfaces and its own orientation of the contact, which takes the strain. The learned potential PET-MAD chose each cell's endings and arrangement. Our DFT code then relaxed all but the semiconductor's middle in r²SCAN (PAW, 480 eV). A barrier joins r²SCAN's Fermi level to the bulk's HSE06 band edges through the electrostatic potential in that middle, with spin–orbit coupling in the valence edge. It and the interface energy are means of the cell's two interfaces. The interface energy is against the bulk semiconductor and the strained contact, whose strain energy is the learned potential's, at the chemical potentials given, which are in the middle of any range that is left free, and against the pure element for any added atoms. That with no reservoir has each cell at the potentials that favour it least, of those that the two crystals allow with the difference between the two mixed elements held as given. A relaxation has settled once its forces are under 0.12 eV/Å and the next step promises under 0.03 eV, or once they are under 0.35 eV/Å and two steps have gained under 0.03 eV.", "check_against_measurements": {"summary": "The calculated electron barriers were compared with 84 published values, for cleanly laid metals and a few silicides on 16 semiconductors, and their difference between two semiconductors under one contact was 0.42 eV off (root mean square), or 0.38 eV without two partly finished cases. Diamond, SiC, GaN and ZnO were then set aside, as their barriers had been 0.6 to 1.2 eV off in separate checks of changing the contact, and on the other eleven it was 0.30 eV off, against 0.58 eV for predicting none, with barriers that were 0.16 eV too low on average, and nearly 0.4 eV on ZnS, ZnTe and CdTe. The difference between two contacts on one III–V crystal was worse than predicting none, and so was that between two nitrides or other such compounds on Si or Ge. On Ge, counting a later comparison, six of the seven contacts that were calculated under 0.35 eV measure 0.49 to 0.60. The ordered alloys, InAs, GaSb, AlSb, AlP, BP, BAs, BeTe, CdSe, the polar faces of CdS, compound contacts on any of these but Si and Ge, hole barriers, interface energies and the effect of changing the face are unchecked.", "properties": {"electron barrier": {"bar": "missed, with an error in a change of 0.42 eV, against a bar of 0.40 and 1.50 for predicting no change, once two partly finished cases are counted", "least_change_taken_as_resolved": "0.45 eV"}}, "failed": {"a barrier's change between two contacts on one III–V crystal": "an error in a change of 0.22 eV, against a bar of 0.40 and 0.17 for predicting no change", "a barrier's change between two nitrides or other such compounds on Si or Ge": "an error in a change of 0.36 eV, against a bar of 0.40 and 0.26 for predicting no change"}}, "notes": ["arsenic's chemical potential is against its layers as r²SCAN relaxed them, which lie much further apart than in grey arsenic", "every interface is clean and at 0 K; the search lets the outer 3 to 4 Å of each crystal mix, which for a reactive metal can take up most or all of the contact, as that may be only 11 Å thick", "the search is short and can miss the lowest arrangement, and the barriers have no image lowering or band bending", "the k-mesh is shifted to leave out the zone's centre, so states at a band's very edge aren't sampled; a negative barrier means that the Fermi level lies in the band, and its size is rough", "VASP supplied the band edges' small steps from the k-mesh to the true extrema, and the spin–orbit shift", "the two mixed elements' chemical potentials differ as the energies of formation of GaAs and GaP do, or as nearly as the contact allows", "Ga₂AsP is an ordered crystal, which stands for the alloy with equal parts"], "caution": "Some of these results are doubtful; see the notes after them.", "electron_barrier_eV": 0.8, "hole_barrier_eV": 1.0, "hse06_band_gap_eV": 1.81, "interface_energy_J_per_m2": -0.45, "interface_energy_with_no_reservoir_J_per_m2": 0.2, "values_are": "means over the cells", "cells_without_a_result": 0, "barrier_standard_error_eV": 0.14, "barrier_standard_error_is": "from the 0.14 eV by which such a contact's cells usually scatter", "chemical_potentials_against_the_elements_eV": {"Ga": -0.44, "As": -0.44, "P": -0.59, "La": -0.8, "Si": -0.8}, "cells": [{"contact_face": "(100)", "contact_strains_percent": [-2.0, -2.9], "area_angstrom2": 92.7, "formula": "As30Ga54La38P30Si32", "electron_barrier_eV": 0.8, "hole_barrier_eV": 1.0, "interface_energy_J_per_m2": -0.45, "rough_electron_barriers_at_the_semiconductors_upper_and_lower_faces_from_the_field_in_its_middle_eV": [0.87, 0.74], "k_mesh": [4, 2, 1], "largest_force_eV_per_angstrom": 0.097, "relaxation_settled": true, "thickest_mixed_layer_angstrom": 0.0, "contact_atoms": 70, "contact_atoms_over_3.6_angstrom_from_the_semiconductors": 56, "structure_from_the_learned_potential": {"lattice_angstrom": [[7.861, 0.0, 0.0], [0.0, 11.792, 0.0], [0.002, -2.997, 45.942]], "species": ["Si", "Si", "Si", "Si", "Si", "Si", "Si", "Si", "La", "La", "La", "La", "La", "La", "La", "La", "P", "P", "P", "P", "P", "P", "Ga", "Ga", "Ga", "Ga", "Ga", "Ga", "As", "As", "As", "As", "As", "As", "Ga", "Ga", "Ga", "Ga", "Ga", "Ga", "P", "P", "P", "P", "P", "P", "Ga", "Ga", "Ga", "Ga", "Ga", "Ga", "As", "As", "As", "As", "As", "As", "Ga", "Ga", "Ga", "Ga", "Ga", "Ga", "P", "P", "P", "P", "P", "P", "Ga", "Ga", "Ga", "Ga", "Ga", "Ga", "As", "As", "As", "As", "As", "As", "Ga", "Ga", "Ga", "Ga", "Ga", "Ga", "P", "P", "P", "P", "P", "P", "Ga", "Ga", "Ga", "Ga", "Ga", "Ga", "As", "As", "As", "As", "As", "As", "Ga", "Ga", "Ga", "Ga", "Ga", "Ga", "P", "P", "P", "P", "P", "P", "Ga", "Ga", "Ga", "Ga", "Ga", "Ga", "As", "As", "As", "As", "As", "As", "La", "La", "La", "La", "La", "La", "Si", "Si", "Si", "Si", "Si", "Si", "Si", "Si", "La", "La", "La", "La", "La", "La", "La", "La", "Si", "Si", "Si", "Si", "Si", "Si", "Si", "Si", "La", "La", "La", "La", "La", "La", "La", "La", "Si", "Si", "Si", "Si", "Si", "Si", "Si", "Si", "La", "La", "La", "La", "La", "La", "La", "La"], "cartesian_positions_angstrom": [[0.002, 9.593, -17.09], [3.933, 9.593, -17.09], [0.004, 3.496, -16.722], [3.935, 3.496, -16.722], [5.899, 4.891, -16.346], [1.969, 4.891, -16.346], [1.968, 10.868, -16.363], [5.899, 10.868, -16.363], [5.899, 7.814, -15.722], [1.969, 7.814, -15.722], [5.904, 1.998, -14.871], [1.973, 1.998, -14.871], [3.931, 5.509, -13.862], [0.001, 5.509, -13.862], [-0.001, 10.151, -13.819], [3.93, 10.151, -13.819], [5.895, 7.843, -12.8], [1.964, 7.843, -12.8], [5.894, 0.125, -12.537], [1.964, 0.125, -12.537], [5.892, 3.798, -12.518], [1.962, 3.798, -12.518], [3.93, 7.85, -11.279], [-0.0, 7.85, -11.279], [3.928, 0.106, -11.131], [3.927, 3.834, -11.118], [-0.002, 0.107, -11.131], [-0.004, 3.834, -11.118], [3.932, 9.822, -9.815], [0.001, 9.822, -9.815], [3.931, 5.899, -9.796], [0.001, 5.899, -9.796], [-0.001, 1.964, -9.625], [3.929, 1.964, -9.625], [5.897, 9.801, -8.347], [1.967, 9.801, -8.347], [1.966, 5.92, -8.334], [5.896, 5.919, -8.334], [1.964, 1.963, -8.222], [5.894, 1.963, -8.222], [5.896, -0.035, -6.962], [5.895, 3.959, -6.959], [5.896, 7.862, -6.973], [1.965, 11.756, -6.962], [1.965, 3.959, -6.959], [1.965, 7.862, -6.973], [0.0, 0.0, -5.61], [0.0, 3.931, -5.61], [0.0, 7.862, -5.61], [3.93, 11.792, -5.61], [3.93, 3.931, -5.61], [3.93, 7.862, -5.61], [0.0, 1.965, -4.171], [0.0, 5.896, -4.171], [0.0, 9.827, -4.171], [3.93, 1.965, -4.171], [3.93, 5.896, -4.171], [3.93, 9.827, -4.171], [5.896, 1.965, -2.731], [5.896, 5.896, -2.731], [5.896, 9.827, -2.731], [1.965, 1.965, -2.731], [1.965, 5.896, -2.731], [1.965, 9.827, -2.731], [5.896, 0.0, -1.39], [5.896, 3.931, -1.39], [5.896, 7.862, -1.39], [1.965, 11.792, -1.39], [1.965, 3.931, -1.39], [1.965, 7.862, -1.39], [0.0, 0.0, -0.048], [0.0, 3.931, -0.048], [0.0, 7.862, -0.048], [3.93, 11.792, -0.048], [3.93, 3.931, -0.048], [3.93, 7.862, -0.048], [0.0, 1.965, 1.39], [0.0, 5.896, 1.39], [0.0, 9.827, 1.39], [3.93, 1.965, 1.39], [3.93, 5.896, 1.39], [3.93, 9.827, 1.39], [5.896, 1.965, 2.83], [5.896, 5.896, 2.83], [5.896, 9.827, 2.83], [1.965, 1.965, 2.83], [1.965, 5.896, 2.83], [1.965, 9.827, 2.83], [5.896, 0.0, 4.172], [5.896, 3.931, 4.172], [5.896, 7.862, 4.172], [1.965, 11.792, 4.172], [1.965, 3.931, 4.172], [1.965, 7.862, 4.172], [0.0, 0.0, 5.513], [0.0, 3.931, 5.513], [0.0, 7.862, 5.513], [3.93, 11.792, 5.513], [3.93, 3.931, 5.513], [3.93, 7.862, 5.513], [-0.001, 1.965, 6.948], [-0.0, 5.887, 6.962], [-0.001, 9.834, 6.959], [3.929, 1.965, 6.948], [3.93, 5.887, 6.962], [3.93, 9.834, 6.959], [1.964, 1.962, 8.37], [5.894, 1.962, 8.37], [1.965, 9.823, 8.394], [5.895, 9.823, 8.394], [5.895, 5.901, 8.398], [1.965, 5.901, 8.399], [5.896, 7.864, 9.729], [1.966, 7.864, 9.729], [5.892, 3.9, 9.744], [1.962, 3.9, 9.744], [5.894, 0.024, 9.74], [1.964, 0.024, 9.74], [3.932, 7.864, 11.054], [0.002, 7.863, 11.054], [3.927, 3.884, 11.076], [-0.003, 3.884, 11.076], [3.93, 0.05, 11.076], [-0.001, 0.05, 11.076], [3.927, 5.905, 12.527], [7.857, 5.905, 12.527], [3.931, 9.834, 12.522], [0.001, 9.834, 12.522], [3.927, 1.942, 12.762], [-0.004, 1.942, 12.762], [1.966, 4.078, 13.888], [5.896, 4.078, 13.888], [5.899, 11.595, 13.971], [1.969, 11.595, 13.971], [3.935, 7.905, 14.739], [0.004, 7.905, 14.739], [3.93, 4.83, 16.302], [0.0, 4.83, 16.302], [0.004, 10.793, 16.29], [3.935, 10.793, 16.29], [1.97, 9.411, 16.609], [5.9, 9.411, 16.609], [1.966, 3.511, 16.882], [5.897, 3.511, 16.882], [5.896, 6.504, 17.995], [5.899, 0.606, 18.033], [1.965, 6.504, 17.995], [1.969, 0.606, 18.033], [0.004, 9.426, 19.153], [0.002, 3.568, 19.303], [3.934, 9.426, 19.153], [3.932, 3.568, 19.303], [0.003, 6.51, 20.453], [0.003, 0.563, 20.464], [3.933, 6.51, 20.453], [3.934, 0.563, 20.464], [5.898, 7.881, 21.005], [5.898, 1.924, 21.043], [1.968, 7.881, 21.005], [1.968, 1.924, 21.043], [5.899, 4.923, 22.284], [5.899, 10.804, 22.313], [1.969, 4.923, 22.284], [1.969, 10.804, 22.313], [0.004, 7.882, 23.455], [0.004, 1.942, 23.477], [3.934, 7.882, 23.455], [3.935, 1.942, 23.477], [0.004, 4.888, 24.709], [0.004, 10.83, 24.776], [3.935, 4.888, 24.709], [3.935, 10.83, 24.776], [5.9, 9.453, 25.307], [5.9, 3.518, 25.268], [1.97, 9.453, 25.307], [1.97, 3.518, 25.268], [5.9, 6.503, 26.475], [5.9, 0.578, 26.657], [1.97, 6.503, 26.475], [1.969, 0.578, 26.657], [0.006, 9.486, 27.753], [0.005, 3.469, 27.676], [3.936, 9.486, 27.753], [3.935, 3.469, 27.676]]}, "structure_relaxed_in_r2scan": {"lattice_angstrom": [[7.861, 0.0, 0.0], [0.0, 11.792, 0.0], [0.002, -2.923, 46.173]], "species": ["Si", "Si", "Si", "Si", "Si", "Si", "Si", "Si", "La", "La", "La", "La", "La", "La", "La", "La", "P", "P", "P", "P", "P", "P", "Ga", "Ga", "Ga", "Ga", "Ga", "Ga", "As", "As", "As", "As", "As", "As", "Ga", "Ga", "Ga", "Ga", "Ga", "Ga", "P", "P", "P", "P", "P", "P", "Ga", "Ga", "Ga", "Ga", "Ga", "Ga", "As", "As", "As", "As", "As", "As", "Ga", "Ga", "Ga", "Ga", "Ga", "Ga", "P", "P", "P", "P", "P", "P", "Ga", "Ga", "Ga", "Ga", "Ga", "Ga", "As", "As", "As", "As", "As", "As", "Ga", "Ga", "Ga", "Ga", "Ga", "Ga", "P", "P", "P", "P", "P", "P", "Ga", "Ga", "Ga", "Ga", "Ga", "Ga", "As", "As", "As", "As", "As", "As", "Ga", "Ga", "Ga", "Ga", "Ga", "Ga", "P", "P", "P", "P", "P", "P", "Ga", "Ga", "Ga", "Ga", "Ga", "Ga", "As", "As", "As", "As", "As", "As", "La", "La", "La", "La", "La", "La", "Si", "Si", "Si", "Si", "Si", "Si", "Si", "Si", "La", "La", "La", "La", "La", "La", "La", "La", "Si", "Si", "Si", "Si", "Si", "Si", "Si", "Si", "La", "La", "La", "La", "La", "La", "La", "La", "Si", "Si", "Si", "Si", "Si", "Si", "Si", "Si", "La", "La", "La", "La", "La", "La", "La", "La"], "cartesian_positions_angstrom": [[0.002, 9.472, -17.126], [3.932, 9.472, -17.126], [0.002, 3.42, -16.825], [3.932, 3.42, -16.825], [5.897, 4.834, -16.463], [1.967, 4.834, -16.463], [1.967, 10.813, -16.382], [5.898, 10.813, -16.382], [5.898, 7.723, -15.663], [1.967, 7.723, -15.663], [5.897, 1.956, -14.886], [1.967, 1.956, -14.886], [3.932, 5.567, -13.946], [0.002, 5.567, -13.946], [0.001, 10.117, -13.846], [3.932, 10.117, -13.846], [5.896, 7.854, -12.734], [1.966, 7.854, -12.734], [5.896, 0.108, -12.523], [1.966, 0.108, -12.523], [5.896, 3.847, -12.562], [1.966, 3.847, -12.562], [3.931, 7.854, -11.238], [0.001, 7.854, -11.238], [3.931, 0.101, -11.132], [3.931, 3.882, -11.156], [0.001, 0.101, -11.132], [0.001, 3.882, -11.156], [3.931, 9.835, -9.781], [0.001, 9.835, -9.781], [3.931, 5.904, -9.764], [0.0, 5.904, -9.764], [0.0, 1.993, -9.661], [3.931, 1.993, -9.661], [5.896, 9.819, -8.33], [1.966, 9.819, -8.33], [1.966, 5.916, -8.316], [5.896, 5.916, -8.316], [1.966, 1.977, -8.245], [5.896, 1.977, -8.245], [5.896, -0.013, -6.956], [5.896, 3.956, -6.947], [5.896, 7.869, -6.961], [1.965, 11.779, -6.956], [1.965, 3.956, -6.947], [1.965, 7.869, -6.961], [0.0, 0.0, -5.61], [0.0, 3.931, -5.61], [0.0, 7.862, -5.61], [3.93, 11.792, -5.61], [3.93, 3.931, -5.61], [3.93, 7.862, -5.61], [0.0, 1.965, -4.171], [0.0, 5.896, -4.171], [0.0, 9.827, -4.171], [3.93, 1.965, -4.171], [3.93, 5.896, -4.171], [3.93, 9.827, -4.171], [5.896, 1.965, -2.731], [5.896, 5.896, -2.731], [5.896, 9.827, -2.731], [1.965, 1.965, -2.731], [1.965, 5.896, -2.731], [1.965, 9.827, -2.731], [5.896, 0.0, -1.39], [5.896, 3.931, -1.39], [5.896, 7.862, -1.39], [1.965, 11.792, -1.39], [1.965, 3.931, -1.39], [1.965, 7.862, -1.39], [0.0, 0.0, -0.048], [0.0, 3.931, -0.048], [0.0, 7.862, -0.048], [3.93, 11.792, -0.048], [3.93, 3.931, -0.048], [3.93, 7.862, -0.048], [0.0, 1.965, 1.39], [0.0, 5.896, 1.39], [0.0, 9.827, 1.39], [3.93, 1.965, 1.39], [3.93, 5.896, 1.39], [3.93, 9.827, 1.39], [5.896, 1.965, 2.83], [5.896, 5.896, 2.83], [5.896, 9.827, 2.83], [1.965, 1.965, 2.83], [1.965, 5.896, 2.83], [1.965, 9.827, 2.83], [5.896, 0.0, 4.172], [5.896, 3.931, 4.172], [5.896, 7.862, 4.172], [1.965, 11.792, 4.172], [1.965, 3.931, 4.172], [1.965, 7.862, 4.172], [0.0, 0.0, 5.513], [0.0, 3.931, 5.513], [0.0, 7.862, 5.513], [3.93, 11.792, 5.513], [3.93, 3.931, 5.513], [3.93, 7.862, 5.513], [0.0, 1.965, 6.936], [0.0, 5.889, 6.951], [0.0, 9.832, 6.947], [3.931, 1.965, 6.936], [3.931, 5.889, 6.951], [3.931, 9.832, 6.947], [1.966, 1.96, 8.362], [5.896, 1.96, 8.362], [1.966, 9.82, 8.383], [5.896, 9.82, 8.383], [5.896, 5.899, 8.391], [1.966, 5.899, 8.391], [5.896, 7.863, 9.708], [1.966, 7.863, 9.708], [5.896, 3.902, 9.717], [1.966, 3.902, 9.717], [5.896, 0.016, 9.71], [1.966, 0.016, 9.71], [3.931, 7.852, 11.037], [0.001, 7.852, 11.037], [3.931, 3.891, 11.049], [0.001, 3.891, 11.049], [3.931, 0.033, 11.046], [0.001, 0.033, 11.046], [3.931, 5.897, 12.492], [7.861, 5.897, 12.492], [3.932, 9.824, 12.491], [0.001, 9.824, 12.491], [3.932, 1.938, 12.686], [0.001, 1.938, 12.686], [1.967, 4.083, 13.891], [5.897, 4.083, 13.891], [5.897, 11.576, 13.943], [1.967, 11.576, 13.943], [3.933, 7.873, 14.742], [0.003, 7.873, 14.742], [3.933, 4.88, 16.239], [0.002, 4.88, 16.239], [0.003, 10.814, 16.277], [3.933, 10.814, 16.277], [1.968, 9.402, 16.644], [5.898, 9.402, 16.644], [1.967, 3.555, 16.886], [5.898, 3.555, 16.886], [5.898, 6.548, 18.014], [5.898, 0.688, 18.019], [1.968, 6.548, 18.014], [1.968, 0.688, 18.019], [0.003, 9.463, 19.206], [0.002, 3.588, 19.315], [3.933, 9.463, 19.206], [3.933, 3.588, 19.315], [0.003, 6.497, 20.492], [0.003, 0.527, 20.5], [3.933, 6.496, 20.492], [3.933, 0.527, 20.5], [5.898, 7.89, 21.085], [5.898, 1.934, 21.07], [1.968, 7.89, 21.085], [1.968, 1.934, 21.07], [5.899, 4.89, 22.355], [5.899, 10.763, 22.389], [1.968, 4.89, 22.355], [1.968, 10.763, 22.389], [0.003, 7.826, 23.546], [0.003, 1.902, 23.542], [3.933, 7.826, 23.546], [3.934, 1.902, 23.542], [0.003, 4.911, 24.809], [0.003, 10.832, 24.868], [3.934, 4.911, 24.809], [3.934, 10.832, 24.868], [5.899, 9.427, 25.433], [5.899, 3.484, 25.35], [1.968, 9.427, 25.433], [1.968, 3.484, 25.35], [5.899, 6.507, 26.652], [5.899, 0.589, 26.754], [1.968, 6.507, 26.652], [1.968, 0.589, 26.754], [0.004, 9.497, 27.938], [0.004, 3.522, 27.774], [3.934, 9.497, 27.938], [3.934, 3.522, 27.774]]}}], "notes_on_the_results": {"notes": ["in cell 1 the two interfaces together are rich in the semiconductor's anions, as the search could choose among a face's endings and add atoms; a real contact with fewer to draw on could have another barrier", "a negative interface energy may mean that the two crystals gain by reacting, or may come from where a free chemical potential was put in its range. The barrier is that of the arrangements found, and another search could give a different one", "the search could add or remove atoms at the chemical potentials given, as if from a reservoir, and the interface energy includes what that gained; had the two crystals been their only source, with pure elements left over or the alloy's proportions shifted, the same cells would give 0.20 J/m², or less if those elements reacted in turn", "along (001) this ordered alloy is a stack of pure planes, and the search tried only three of each face's four endings, so which parent compound's layer meets the contact, and a surplus of up to a plane, may come from that limit or from only a slight preference"]}, "run_times": ["structure search with the learned potential PET-MAD (184 atoms): 789 s on 16 vCPUs (AMD EPYC).", "r²SCAN relaxation in our DFT code (184 atoms): 437 s on 16 vCPUs (AMD EPYC).", "r²SCAN single point in our DFT code (184 atoms): 458 s on 60 vCPUs (Intel Xeon)."]}